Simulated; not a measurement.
{"formula": "KYPdCl6", "space_group": "P312", "property": "relaxed structure and formation energy", "method": {"name": "r²SCAN+rVV10", "program": "dft"}, "notes": ["A learned potential took the relaxation's first steps, and DFT finished it. No distortion of lower symmetry was looked for, except any that an order of spins or orbitals brings, so the crystal may be unstable against one.", "The hull is built from a list of measured and predicted phases of these elements, in the same method. Most of those were relaxed by a learned potential and then loosely by DFT, which in a few left the potential's cell as it was.", "In our tests the cohesive energies of 22 transition metals missed by 0.4 eV per atom on average, and a compound carries its elements' errors in proportion.", "Our list of phases has no other structure of this formula, so none was compared.", "Its gap is called direct or indirect in the zone of the magnetic cell, which is twice as large as the crystal's primitive cell and folds its bands.", "Without a U, the gap in r²SCAN+rVV10 of a compound with moments on an open d shell can be several times too narrow.", "r²SCAN+rVV10 can choose the wrong magnetic order, or give one to a crystal that really has none."], "structure": {"cell": {"a": 6.639, "c": 6.758}, "sites": [["K", "1a", 0, 0, 0], ["Y", "1d", "1/3", "2/3", 0.5], ["Pd", "1f", "2/3", "1/3", 0.5], ["Cl", "6l", 0.3709, 0.0125, 0.2801]], "relaxed_in": "r²SCAN+rVV10", "before_relaxation": {"source": "a calculated one from the Alexandria database", "space_group": "P312", "cell": {"a": 6.729, "c": 7.079}, "sites": [["K", "1a", 0, 0, 0], ["Y", "1d", "1/3", "2/3", 0.5], ["Pd", "1f", "2/3", "1/3", 0.5], ["Cl", "6l", 0.3722, 0.0114, 0.2889]]}}, "values": {"formation_energy_eV_per_atom": -1.916, "energy_above_hull_meV_per_atom": 66, "cohesive_energy_eV_per_atom": 3.87, "band_gap_eV": 1.55, "gap_is_direct": false, "least_direct_gap_eV": 1.56, "density_g_per_cm3": 2.88, "volume_Å3_per_atom": 28.66, "magnetic_order": "antiferromagnetic", "kind_of_order_is_decided_in_this_method": true, "net_moment_μB_per_formula_unit": 0.0, "dimensions_of_bonding": 3, "is_polar": false, "nearest_neighbours_Å": {"Pd–Cl": 2.53, "Y–Cl": 2.64, "K–Cl": 3.07}, "neighbours": {"K": "6 Cl at 3.07 Å [KCl₆ octahedron, angles 86 to 96°]", "Y": "6 Cl at 2.64 Å [YCl₆ octahedron, angles 82 to 96°]", "Pd": "6 Cl at 2.53 Å [PdCl₆ octahedron, angles 87 to 96°]", "Cl": "1 Pd at 2.53 Å, 1 Y at 2.64 Å and 1 K at 3.07 Å"}, "shortest_distances_of_other_pairs_Å": {"Y–Pd": 3.83}, "lowest_mixture_of_other_formulas": [{"formula": "KY2Cl7", "space_group": "P2_1/c", "share_of_atoms": 0.37, "formation_energy_eV_per_atom": -2.654, "structure_is_from": "the Materials Project"}, {"formula": "PdCl2", "space_group": "P2_1/c", "share_of_atoms": 0.333, "formation_energy_eV_per_atom": -0.712, "structure_is_from": "the Materials Project"}, {"formula": "K2YCl5", "space_group": "Pnma", "share_of_atoms": 0.296, "formation_energy_eV_per_atom": -2.572, "structure_is_from": "the Materials Project"}], "energy_above_that_mixture_meV_per_atom": 66}, "notes_on_the_results": {"notes": ["Through its 6 Cl, Y shares edges with 3 Pd. Through its 6 Cl, Pd shares edges with 3 Y. That count leaves out K.", "The formation energy is relative to bcc K, hcp Y (ferromagnetic in r²SCAN+rVV10, unlike the real metal; the moments lower that metal by about 40 meV per Y atom), fcc Pd (ferromagnetic in r²SCAN+rVV10, unlike the real metal; the moments lower that metal by about 10 meV per Pd atom) and Cl₂ molecules."], "on_the_method": {"known_error": "On compounds with a large volume per atom in our tests, it missed measured formation enthalpies by 0.06 eV per atom and volumes by 1.7% on average. Its competing phases and elements may have used any of our builds. Put on one zero, their energies agreed within 0.13 meV per atom in nine of ten, but about one magnetic run in fifty ended in another state."}}, "run_times": {"relaxation_and_ground_state": ["The learned potential PET-MAD, first guess at the structure, which DFT may not use (9 atoms): 12 s on 4 vCPUs (AMD EPYC).", "r²SCAN+rVV10 single point, 7 runs: from 11 s (9 atoms, 3×3×3 k-mesh, light settings) to 38 s (9 atoms, 36 k-points, spin-polarised, light settings) on 4 vCPUs (Intel Xeon), summing to 2.7 min.", "r²SCAN+rVV10 single point, 4 runs (spin-polarised): from 11 s (18 atoms, 24 k-points, light settings) to 19 s (9 atoms, 192 k-points) on 16 vCPUs (Intel Xeon), summing to 61 s.", "r²SCAN+rVV10 relaxation (9 atoms, 4×4×4 k-mesh, spin-polarised, 6 steps): 12 s on 16 vCPUs (Intel Xeon).", "r²SCAN+rVV10 single point with band energies, 3 runs (18 atoms, 96 k-points, spin-polarised): from 16 s (bands at 39 k-points) to 44 s (bands at 31 k-points) on 16 vCPUs, summing to 88 s.", "Together these used 54 vCPU-minutes."]}}